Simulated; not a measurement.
{"formula": "Ba(OH)2·H2O", "space_group": "Pmc2_1", "property": "band gap", "method": {"name": "HSE06, without phonons or spin–orbit coupling, but for the values that name the coupling", "program": "dft"}, "notes": ["Coordinates of k are in the reciprocal axes of the conventional cell."], "structure": {"cell": {"a": 3.914, "b": 6.259, "c": 6.77}, "sites": [["Ba", "2a", 0, 0.1503, 0], ["O", "2a", 0, 0.2925, 0.3934], ["O", "2b", 0.5, 0.0613, 0.7176], ["O", "2b", 0.5, 0.4717, 0.0336], ["H", "2b", 0.5, 0.1916, 0.6407], ["H", "2b", 0.5, 0.4843, 0.1759], ["H", "4c", 0.2004, 0.3732, 0.448]], "relaxed_in": "r²SCAN+rVV10", "starting_structure": "a calculated one from the Materials Project"}, "values": {"band_gap_eV": 6.16, "gap_type": "indirect", "valence_top_at": "zone-boundary point k = (0.5, 0.5, 0)", "conduction_bottom_at": "Γ", "least_direct_gap_eV": 6.21, "least_direct_gap_at": "Γ", "band_gap_with_spin_orbit_eV": 6.14}, "ground_state": {"method": "r²SCAN+rVV10", "program": "dft", "energy_above_hull_meV_per_atom": 0, "band_gap_eV": 4.91, "magnetic_order": "none"}, "notes_on_the_results": {"notes": ["The gap with spin–orbit coupling is HSE06's, less the 0.02 eV that the coupling takes from the gap in r²SCAN on this structure."], "on_the_method": {"known_error": "In our tests on 19 crystals other than halides to which it gave over 6 eV, HSE06 missed the measured gap, mostly an edge of absorption, by 0.65 eV on average, and was usually too narrow."}}, "run_times": {"this_property": ["HSE06 single point with band energies (16 atoms, 45 k-points, bands at 8 k-points): 14 s on 16 vCPUs (Intel Xeon).", "r²SCAN single point, 2 runs (16 atoms): 8 s (54 k-points) and 21 s (224 k-points) on 4 vCPUs (AMD EPYC).", "r²SCAN single point with band energies (16 atoms, 54 k-points, bands at 87 k-points): 9 s on 16 vCPUs (AMD EPYC).", "r²SCAN single point with band energies, 2 runs (16 atoms, 54 k-points): 9 s (bands at 7 k-points) and 13 s (bands at 26 k-points) on 4 vCPUs (AMD EPYC).", "r²SCAN+SOC single point with band energies (16 atoms, 54 k-points, with a search for the band edges over many further k-points): 28 s on 16 vCPUs (AMD EPYC).", "Together these used 17 vCPU-minutes.", "Of these, the runs added for a study of the band edges with spin–orbit coupling (methods run: r²SCAN, r²SCAN+SOC) used 13 vCPU-minutes.", "A calculation may also rest on runs that weren't added for it."]}}